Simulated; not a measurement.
{"formula": "La2PtN2", "space_group": "I4/mmm", "property": "relaxed structure and formation energy", "method": {"name": "r²SCAN", "program": "our DFT code", "known_error": "On compounds other than oxides and halides in our tests, it missed measured formation enthalpies by 0.06 eV per atom and volumes by 1.6% on average. Its competing phases and elements may have used any of our builds. Put on one zero, their energies agreed within 0.13 meV per atom in nine of ten, but about one magnetic run in fifty ended in another state."}, "notes": ["A learned potential took the relaxation's first steps, and DFT finished it. No distortion of lower symmetry was looked for, except any that an order of spins or orbitals brings, so the crystal may be unstable against one.", "The hull is built from a list of measured and predicted phases of these elements, in the same method. Most of those were relaxed by a learned potential and then loosely by DFT, which in a few left the potential's cell as it was.", "In our tests the cohesive energies of 22 transition metals missed by 0.4 eV per atom on average, and a compound carries its elements' errors in proportion.", "The formation energy is relative to double hcp La, fcc Pt and N₂ molecules.", "Our list of phases has no other structure of this formula, so none was compared."], "caution": "Some of these results are doubtful; see the notes after them.", "values": {"formation_energy_eV_per_atom": -1.439, "energy_above_hull_meV_per_atom": 0, "cohesive_energy_eV_per_atom": 6.06, "band_gap_eV": 0.0, "states_at_fermi_level_per_eV_per_atom": 0.03, "unenhanced_sommerfeld_coefficient_mJ_per_K2_per_mol_of_atoms": 0.07, "density_g_per_cm3": 9.31, "volume_Å3_per_atom": 17.87, "magnetic_order": "none", "formation_energy_with_spin_orbit_eV_per_atom": -1.423, "band_gap_with_spin_orbit_eV": 0.0, "states_at_fermi_level_with_spin_orbit_per_eV_per_atom": null, "dimensions_of_bonding": 3, "is_polar": false, "nearest_neighbours_Å": {"Pt–N": 2.1, "La–N": 2.37}, "neighbours": {"La": "5 N (1 at 2.37 and 4 at 2.65 Å), 4 Pt at 3.26 Å and 9 La (4 at 3.68, 4 at 3.74 and 1 at 3.82 Å)", "Pt": "2 N at 2.10 Å (180° apart) and 8 La at 3.26 Å", "N": "1 Pt at 2.10 Å and 5 La (1 at 2.37 and 4 at 2.65 Å)"}, "shortest_distances_of_other_pairs_Å": {"Pt–Pt": 3.74}, "lowest_mixture_of_other_formulas": [{"formula": "LaN", "space_group": "I4mm", "share_of_atoms": 0.64, "formation_energy_eV_per_atom": -1.531, "structure_is_from": "our own calculations"}, {"formula": "LaPt5", "space_group": "P6/mmm", "share_of_atoms": 0.24, "formation_energy_eV_per_atom": -0.83, "structure_is_from": "the Materials Project"}, {"formula": "LaN2", "space_group": "C2/c", "share_of_atoms": 0.12, "formation_energy_eV_per_atom": -1.047, "structure_is_from": "OQMD"}], "energy_above_that_mixture_meV_per_atom": -135}, "structure": {"cell": {"a": 3.741, "c": 12.767}, "sites": [["La", "4e", 0, 0, 0.3504], ["Pt", "2a", 0, 0, 0], ["N", "4e", 0, 0, 0.1646]], "relaxed_in": "r²SCAN", "before_relaxation": {"source": "a calculated one from the Alexandria database", "space_group": "I4/mmm", "cell": {"a": 3.751, "c": 12.8}, "sites": [["La", "4e", 0, 0, 0.35], ["Pt", "2a", 0, 0, 0], ["N", "4e", 0, 0, 0.1645]]}}, "notes_on_the_results": {"notes": ["The values with spin–orbit coupling rest on a further run, with no atom moved. All the others leave it out. In our tests on six compounds, our DFT code and VASP differed by 0.01 eV per atom on average in the coupling's effect on the formation energy. The states vary steeply with energy near the Fermi level, so their average can be far from the density at that level itself.", "The states at the Fermi level are averaged over about 0.1 eV. Its bands overlap so little that this average may be what gives it most of them, so they and the Sommerfeld coefficient are only rough.", "Through its 5 N, La shares edges with 8 La, and corners with 4 La (La–N–La 172°). That count leaves out Pt.", "The LaN in the mixture lies 12 meV per atom below a measured form, which is in space group Fm-3m (COD 1537959).", "The relaxed crystal is itself among the listed phases, one from Alexandria.", "No lower state came from starting with parallel spins.", "Any gap is under 0.05 eV, as the valence and conduction bands touch or nearly do.", "With spin–orbit coupling it has no gap, as the valence and conduction bands overlap by at least 0.09 eV. Without it there is none, as they touch.", "Its bands, in r²SCAN, touch or overlap only slightly, and that functional can close a real gap."]}, "run_times": {"relaxation_and_ground_state": ["The learned potential PET-MAD, first guess at the structure, which DFT may not use (5 atoms): 15 s on 4 vCPUs (AMD EPYC).", "Our DFT code, r²SCAN single point, 6 runs (5 atoms): from 8 s (400 k-points, light settings) to 16 s (1,125 k-points) on 4 vCPUs (Intel Xeon), summing to 73 s.", "Our DFT code, r²SCAN relaxation (5 atoms, 243 k-points, 6 steps): 12 s on 4 vCPUs (Intel Xeon).", "Our DFT code, r²SCAN single point with band energies, 3 runs (5 atoms, 512 k-points): from 10 s (bands at 14 k-points) to 22 s (bands at 225 k-points) on 4 vCPUs (Intel Xeon), summing to 43 s.", "Our DFT code, r²SCAN single point with band energies (5 atoms, 512 k-points, bands at 718 k-points): 13 s on 16 vCPUs (Intel Xeon).", "Our DFT code, r²SCAN single point with density of states (5 atoms, 243 k-points, 1,944-point k-mesh for the density of states): 11 s on 4 vCPUs (Intel Xeon).", "Our DFT code, r²SCAN+SOC single point with density of states (5 atoms, 243 k-points, 1,944-point k-mesh for the density of states): 35 s on 16 vCPUs (Intel Xeon).", "Our DFT code, r²SCAN+SOC single point with band energies (5 atoms, 243 k-points, bands at 10 k-points): 14 s on 4 vCPUs (Intel Xeon).", "Together these used 24 vCPU-minutes."]}}